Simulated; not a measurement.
{"formula": "HgSnSe", "space_group": "R3m", "property": "orbital make-up of the electronic states", "method": {"name": "r²SCAN+rVV10, with Löwdin's projections of the states", "program": "our DFT code", "known_error": "In our tests on 61 crystals, our DFT code and VASP agreed within 0.05 eV on a centre and 1 point on a share nine times in ten, but another choice of orbitals often changes a share by 10 to 60% of itself, and typically moves a centre by 0.1 eV, or by 0.3 for an early metal's d and 0.7 for a metal's p."}, "notes": ["Our DFT code projects the states on free atoms' orbitals, made orthogonal by Löwdin's method, and our own script averages over energy, so counts and shares are approximate.", "A shell's centre is the mean energy of the middle 80% of its filled states, over all its element's atoms, and its marks are the means around their 10% and 90% points. Its count includes its share of the bonds, so a formally empty shell has one too.", "Energies are from the valence-band top, and states are counted down to −17 eV. A shell may have gaps between its marks, so its centre is a mean and needn't be a level. Weight in a distant band can pull a mark far out, and the centre too.", "The shares of the highest filled and the lowest empty state are means over any states that are degenerate with them. Those within 0.3 eV can differ, since a flatter band nearby can outweigh that state.", "These states are calculated without spin–orbit coupling, which would split Hg 5d, Se 4p and Sn 5p.", "The remaining notes are on the crystal's structure and ground state.", "The gap in r²SCAN+rVV10 is typically 20 to 30% too narrow, by our tests."], "caution": "Some of these results are doubtful; see the notes after them.", "structure": {"cell": {"a": 3.761, "c": 25.84}, "sites": [["Hg", "3a", 0, 0, 0], ["Sn", "3a", 0, 0, 0.1428], ["Se", "3a", 0, 0, 0.8714]], "relaxed_in": "r²SCAN+rVV10", "starting_structure": "a calculated one from the Alexandria database"}, "values": {"filled_shells": {"Hg 5d": {"electrons_per_atom": 10.0, "centre_eV": -5.06, "lower_mark_eV": -5.3, "upper_mark_eV": -4.9}, "Sn 5s": {"electrons_per_atom": 1.8, "centre_eV": -5.6, "lower_mark_eV": -9.0, "upper_mark_eV": -0.8}, "Sn 5p": {"electrons_per_atom": 2.0, "centre_eV": null, "lower_mark_eV": null, "upper_mark_eV": -0.7}, "Se 4p": {"electrons_per_atom": 4.4, "centre_eV": -2.65, "lower_mark_eV": -6.1, "upper_mark_eV": -0.7}}, "shares_within_0.3_eV_of_the_valence_band_top_percent": {"Se 4p": 27, "Sn 5p": 13, "Sn 5s": 13, "Hg 5d": 1, "the rest": 46}, "shares_within_0.3_eV_of_the_conduction_band_bottom_percent": {"Sn 5p": 47, "Se 4p": 30, "Sn 5s": 1, "the rest": 21}, "shares_of_the_highest_filled_state_percent": {"Se 4p": 9, "Sn 5s": 7, "Sn 5p": 6, "the rest": 77}, "shares_of_the_lowest_empty_state_percent": {"Sn 5p": 36, "Se 4p": 27, "the rest": 37}}, "ground_state": {"method": "r²SCAN+rVV10", "program": "our DFT code", "energy_above_hull_meV_per_atom": 193, "magnetic_order": "none"}, "notes_on_the_results": {"notes": ["Part of Sn 5p lies far down, among the s bands, which pull its lower mark down to −11.1 eV, and can pull its centre too, which comes out at −3.13 eV, so neither is given as a value.", "The rest of the states lies in shells that aren't named, such as most elements' outer s, or in no orbital, as between the atoms. At the valence-band top it is so large that the named shells are a poor description. Most metals' empty p shells aren't projected on, so their neighbours' counts and shares take in part of that weight.", "The remaining notes are on the crystal's structure and ground state.", "Another structure of this formula, one from Alexandria in space group Cmme, lies 150 meV per atom below the crystal."]}, "run_times": {"this_property": ["Our DFT code, r²SCAN+rVV10 single point with density of states (3 atoms, 8×8×8 k-mesh, 17×17×17 k-mesh for the density of states): 14 s on 16 vCPUs (AMD EPYC)."]}}